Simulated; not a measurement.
{"formula": "Rb2SnCl2F2", "space_group": "I4/mmm", "property": "spin–orbit splittings at the band edges", "method": {"name": "r²SCAN with spin–orbit coupling", "program": "dft", "known_error": "In our tests on 11 semiconductors with no atom heavier than tellurium, r²SCAN's split-off energies were typically 5% under the measured ones (in Carrier and Wei, arXiv:cond-mat/0403409), while its gaps are usually too narrow, and its spin splittings have had only one test against measurement (Sakano et al., arXiv:1205.3005)."}, "notes": ["The bands, and so the gap, were made self-consistent with spin–orbit coupling, with no atom moved.", "The crystal has an inversion, which with time reversal keeps every level twofold, so no band's spins are split.", "Coordinates of k are in the reciprocal axes of the conventional cell.", "The remaining notes are on the crystal's structure and ground state.", "The gap of a halide in r²SCAN+rVV10 is typically 25 to 35% too narrow, by our tests.", "With spin–orbit coupling a gap in r²SCAN+rVV10 is usually too narrow, so it needn't be nearer the real one than the gap without."], "values": {"r²SCAN_gap_without_the_coupling_eV": 2.6, "r²SCAN_gap_with_the_coupling_eV": 2.45, "valence_top_at": "zone-boundary point k = (0.5, 0.5, 0)", "conduction_bottom_at": "zone-boundary point k = (0.5, 0.5, 0)", "valence_spin_splitting_meV": 0, "valence_spin_splitting_coefficient_α_eV_Å": 0, "conduction_spin_splitting_meV": 0, "conduction_spin_splitting_coefficient_α_eV_Å": 0}, "structure": {"cell": {"a": 4.672, "c": 16.606}, "sites": [["Rb", "4e", 0, 0, 0.3675], ["Sn", "2a", 0, 0, 0], ["Cl", "4e", 0, 0, 0.1714], ["F", "4c", 0, 0.5, 0]], "relaxed_in": "r²SCAN+rVV10", "starting_structure": "a calculated one from the Alexandria database"}, "ground_state": {"method": "r²SCAN+rVV10", "program": "dft", "energy_above_hull_meV_per_atom": 72, "magnetic_order": "none"}, "notes_on_the_results": {"notes": ["Without the coupling, the conduction edge at the zone-boundary point k = (0.5, 0.5, 0) has three levels within 767 meV. With it, the second pair of levels there lies 412 meV higher than the first, and the third 957 meV higher. The closest fit to one threefold level has a split-off energy of 463 meV. That doesn't count as a value, since levels so far apart may be unrelated, and fit by chance.", "Without the coupling, the valence edge isn't a threefold level that lies clear of the other bands, so it gets no split-off energy."]}, "run_times": {"this_property": ["r²SCAN single point, 2 runs (7 atoms): 6 s (75 k-points) and 8 s (243 k-points) on 4 vCPUs (Intel Xeon).", "r²SCAN single point with band energies, 2 runs (7 atoms, 75 k-points): 7 s (bands at 7 k-points) and 13 s (bands at 56 k-points) on 4 vCPUs (Intel Xeon).", "r²SCAN+SOC single point with band energies (7 atoms, 75 k-points, with a search for the band edges over many further k-points): 7 s on 16 vCPUs (Intel Xeon).", "Together these used 4.1 vCPU-minutes."]}}